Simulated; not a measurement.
{"material": "TaSn₂ on GaN(0001)", "family": "contacts to nitride semiconductors", "design": {"semiconductor": "GaN", "face": "(0001)", "contact": "TaSn2"}, "name": "TaSn₂ on GaN(0001)", "semiconductor": "GaN", "semiconductor_face": "(0001)", "contact": "TaSn2", "contact_structure": "relaxed from COD 1527604", "contact_space_group": "Fddd", "spin": "none, so any magnetic order is left out", "terminating_element": null, "segregated_element": null, "method": "Periodic cells of alternating semiconductor and contact, each with two interfaces and its own orientation of the contact, which takes the strain. The learned potential PET-MAD chose each cell's endings and arrangement. Our DFT code then relaxed all but the semiconductor's middle in r²SCAN (PAW, 480 eV). A barrier joins r²SCAN's Fermi level to the bulk's HSE06 band edges through the electrostatic potential in that middle, with spin–orbit coupling in the valence edge. It is the named face's, and the interface energy is the mean of that face's and the opposite one's. The interface energy is against the bulk semiconductor and the strained contact, whose strain energy is the learned potential's, at the chemical potentials given, which are in the middle of any range that is left free, and against the pure element for any added atoms. That with no reservoir has each cell at the potentials that favour it least, of those that the two crystals allow. A relaxation has settled once its forces are under 0.12 eV/Å and the next step promises under 0.03 eV, or once they are under 0.35 eV/Å and two steps have gained under 0.03 eV.", "check_against_measurements": {"summary": "This method failed its comparison with measurements on such contacts. Against published electron barriers of 13 contacts on GaN and AlN, it was 1.16 eV off (root mean square), though studies of n-type and p-type layers differ by more than that among themselves. Within one study, the difference between two contacts was 1.00 eV off, which is worse than the 0.42 eV of predicting none. AlGaN₂, BN, most compounds and interface energies are unchecked. That comparison came before the search was made to favour stoichiometric faces, and a rerun of most of its cases was still worse than predicting none. The calculated gaps of GaN and AlN are 3.15 and 5.61 eV, against a measured 3.43 (Liu et al., MRS Proceedings) and 6.02 (Physical Review B 82, 075208, 2010). So these values are this method's, and aren't known to be a real contact's.", "properties": {}}, "notes": ["with one cell, the barrier is that of the arrangement found, and another search could give a different one", "on this polar face the barrier is rough, as the potential's slope in the semiconductor's middle is followed in a straight line to the face", "every interface is clean and at 0 K; the search lets the outer 3 to 4 Å of each crystal mix, which for a reactive metal can take up most or all of the contact, as that may be only 11 Å thick", "the search is short and can miss the lowest arrangement, and the barriers have no image lowering or band bending", "the k-mesh is shifted to leave out the zone's centre, so states at a band's very edge aren't sampled; a negative barrier means that the Fermi level lies in the band, and its size is rough", "VASP supplied the band edges' small steps from the k-mesh to the true extrema, and the spin–orbit shift", "in choosing the cells, any more or less N than a stoichiometric face has was priced at whichever end of the semiconductor's range of chemical potentials favours it least", "the search could add or remove outer atoms, so the element that meets the contact needn't be the one that usually ends this face"], "electron_barrier_eV": 0.35, "hole_barrier_eV": 2.8, "hse06_band_gap_eV": 3.15, "interface_energy_J_per_m2": 1.69, "interface_energy_with_no_reservoir_J_per_m2": 2.14, "values_are": "means over the cells", "cells_without_a_result": 0, "barrier_standard_error_eV": 0.27, "barrier_standard_error_is": "from the 0.27 eV by which such a contact's cells usually scatter", "chemical_potentials_against_the_elements_eV": {"Ga": -0.65, "N": -0.65, "Ta": -0.11, "Sn": -0.06}, "cells": [{"contact_face": "(001)", "contact_strains_percent": [-2.5, -2.7], "area_angstrom2": 26.4, "formula": "Ga24N26Sn15Ta9", "electron_barrier_eV": 0.35, "hole_barrier_eV": 2.8, "interface_energy_J_per_m2": 1.69, "rough_electron_barrier_at_the_opposite_face_eV": 2.12, "depth_of_the_deepest_atom_whose_bonding_differs_from_the_bulks_angstrom": 5.2, "k_mesh": [6, 6, 1], "largest_force_eV_per_angstrom": 0.287, "relaxation_settled": true, "thickest_mixed_layer_angstrom": 0.2, "contact_atoms": 24, "contact_atoms_over_3.6_angstrom_from_the_semiconductors": 18, "structure_from_the_learned_potential": {"lattice_angstrom": [[0.0, 5.523, 0.0], [-4.783, -2.761, 0.0], [-0.715, 1.911, 41.916]], "species": ["Ta", "Ta", "Sn", "Sn", "Sn", "N", "N", "N", "Ga", "Ga", "Ga", "N", "N", "N", "Ga", "Ga", "Ga", "N", "N", "N", "Ga", "Ga", "Ga", "N", "N", "N", "Ga", "Ga", "Ga", "N", "N", "N", "Ga", "Ga", "Ga", "N", "N", "N", "Ga", "Ga", "Ga", "N", "N", "N", "Ga", "Ga", "Ga", "Ga", "N", "N", "N", "Ga", "Ga", "Ta", "N", "N", "Ta", "Ta", "Sn", "Sn", "Sn", "Sn", "Ta", "Ta", "Sn", "Sn", "Sn", "Sn", "Ta", "Ta", "Sn", "Sn", "Sn", "Sn"], "cartesian_positions_angstrom": [[-4.78, 0.002, -15.124], [-2.391, -1.382, -15.081], [-0.003, 0.006, -14.52], [-1.685, 2.618, -12.76], [-3.099, 0.137, -12.758], [-3.192, -0.007, -10.665], [-1.588, 2.77, -10.666], [-4.776, -2.764, -10.688], [-4.778, -0.985, -10.062], [-1.534, -0.89, -10.062], [-3.24, 1.873, -10.043], [-4.78, -0.913, -8.097], [-1.598, 4.599, -8.097], [-3.18, 1.837, -8.088], [0.0, 0.002, -7.469], [-3.186, -0.002, -7.463], [-1.59, 2.763, -7.463], [-3.187, -0.0, -5.505], [0.0, -0.0, -5.507], [-1.592, 2.761, -5.505], [0.002, 1.84, -4.875], [-1.592, -0.92, -4.875], [-3.187, 1.842, -4.876], [0.0, 1.841, -2.917], [-1.594, -0.92, -2.917], [-3.188, 1.841, -2.917], [-3.188, 0.0, -2.277], [0.0, 0.0, -2.277], [-1.594, 2.761, -2.277], [-3.188, 0.0, -0.32], [0.0, 0.0, -0.32], [-1.594, 2.761, -0.32], [0.0, 1.841, 0.32], [-1.594, -0.92, 0.32], [-3.188, 1.841, 0.32], [0.0, 1.841, 2.277], [-1.594, -0.92, 2.277], [-3.188, 1.841, 2.277], [-3.188, 0.0, 2.917], [0.0, 0.0, 2.917], [-1.594, 2.761, 2.917], [-3.226, -0.049, 4.838], [0.02, 0.051, 4.998], [-1.57, 2.767, 4.932], [-0.009, 1.899, 5.722], [-1.59, -0.896, 5.221], [-3.152, 1.801, 5.6], [-2.975, 0.726, 7.708], [-4.641, -0.45, 7.782], [-1.482, -0.223, 8.6], [-2.934, 2.3, 8.876], [-4.496, 3.369, 8.785], [-1.323, 3.412, 8.754], [-1.908, 1.233, 10.444], [-0.021, 0.727, 10.863], [-1.328, 3.117, 10.875], [-3.178, 3.293, 11.98], [-0.739, 4.594, 12.057], [-3.096, 0.534, 12.914], [-1.536, 3.288, 14.503], [0.105, 6.036, 14.504], [-3.095, 0.529, 16.142], [-0.704, 1.909, 16.885], [-3.097, 3.29, 16.976], [-0.702, 4.671, 17.888], [-2.293, 1.914, 19.4], [-3.904, -0.859, 19.404], [-0.71, 4.672, 20.945], [-3.103, 0.528, 21.818], [-0.712, 1.91, 21.907], [-3.104, 3.289, 22.767], [-1.516, 0.507, 24.311], [0.092, 3.311, 24.313], [-3.105, 3.294, 25.763]]}, "structure_relaxed_in_r2scan": {"lattice_angstrom": [[0.0, 5.523, 0.0], [-4.783, -2.761, 0.0], [-1.251, 2.632, 41.853]], "species": ["Ta", "Ta", "Sn", "Sn", "Sn", "N", "N", "N", "Ga", "Ga", "Ga", "N", "N", "N", "Ga", "Ga", "Ga", "N", "N", "N", "Ga", "Ga", "Ga", "N", "N", "N", "Ga", "Ga", "Ga", "N", "N", "N", "Ga", "Ga", "Ga", "N", "N", "N", "Ga", "Ga", "Ga", "N", "N", "N", "Ga", "Ga", "Ga", "Ga", "N", "N", "N", "Ga", "Ga", "Ta", "N", "N", "Ta", "Ta", "Sn", "Sn", "Sn", "Sn", "Ta", "Ta", "Sn", "Sn", "Sn", "Sn", "Ta", "Ta", "Sn", "Sn", "Sn", "Sn"], "cartesian_positions_angstrom": [[-4.779, -0.008, -15.126], [-2.387, -1.383, -15.049], [0.006, -0.007, -14.288], [-1.696, 2.595, -12.766], [-3.084, 0.161, -12.765], [-3.196, -0.016, -10.664], [-1.586, 2.771, -10.664], [-4.778, -2.767, -10.706], [-4.78, -0.985, -10.066], [-1.539, -0.894, -10.065], [-3.237, 1.866, -10.051], [-4.782, -0.918, -8.094], [-1.597, 4.598, -8.094], [-3.182, 1.836, -8.089], [-0.0, -0.001, -7.472], [-3.188, -0.004, -7.468], [-1.591, 2.76, -7.468], [-3.188, -0.002, -5.504], [0.001, -0.001, -5.506], [-1.594, 2.76, -5.504], [0.001, 1.84, -4.88], [-1.594, -0.921, -4.88], [-3.188, 1.84, -4.88], [0.0, 1.841, -2.917], [-1.594, -0.92, -2.917], [-3.188, 1.841, -2.917], [-3.188, 0.0, -2.277], [0.0, 0.0, -2.277], [-1.594, 2.761, -2.277], [-3.188, 0.0, -0.32], [0.0, 0.0, -0.32], [-1.594, 2.761, -0.32], [0.0, 1.841, 0.32], [-1.594, -0.92, 0.32], [-3.188, 1.841, 0.32], [0.0, 1.841, 2.277], [-1.594, -0.92, 2.277], [-3.188, 1.841, 2.277], [-3.188, 0.0, 2.917], [0.0, 0.0, 2.917], [-1.594, 2.761, 2.917], [-3.197, -0.044, 4.84], [0.005, 0.035, 4.892], [-1.603, 2.803, 4.912], [-0.025, 1.864, 5.536], [-1.574, -0.861, 5.525], [-3.192, 1.826, 5.547], [-3.256, 0.554, 7.624], [-4.838, -0.667, 7.581], [-1.625, -0.616, 7.626], [-3.293, 2.075, 8.899], [-4.933, 3.163, 8.596], [-1.632, 3.101, 8.177], [-2.322, 1.926, 10.624], [-0.501, 1.026, 10.477], [-1.933, 3.771, 10.827], [-3.798, 3.977, 11.908], [-1.269, 5.158, 12.073], [-3.623, 1.167, 12.994], [-2.073, 4.012, 14.521], [-0.46, 6.753, 14.465], [-3.615, 1.224, 16.036], [-1.227, 2.605, 16.884], [-3.62, 3.988, 16.999], [-1.233, 5.373, 17.815], [-2.842, 2.623, 19.396], [-4.412, -0.147, 19.395], [-1.245, 5.387, 21.0], [-3.636, 1.245, 21.798], [-1.246, 2.626, 21.884], [-3.638, 4.007, 22.778], [-2.043, 1.248, 24.292], [-0.454, 4.011, 24.29], [-3.642, 4.008, 25.778]]}}], "notes_on_the_results": {"notes": ["the search could add or remove atoms at the chemical potentials given, as if from a reservoir, and the interface energy includes what that gained; had the two crystals been their only source, with pure elements left over, the same cells would give 2.14 J/m², or less if those elements reacted in turn"]}, "run_times": ["structure search with the learned potential PET-MAD (74 atoms): 595 s on 16 vCPUs (Intel Xeon).", "r²SCAN relaxation in our DFT code (74 atoms): 622 s on 16 vCPUs (AMD EPYC).", "r²SCAN single point in our DFT code (74 atoms): 304 s on 16 vCPUs (AMD EPYC)."]}